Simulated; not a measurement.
{"formula": "FrZnNiF6", "space_group": "Imma", "property": "electric field gradients and quadrupole couplings", "method": {"name": "r²SCAN+U (U = 2.4 eV on Ni)", "program": "our DFT code", "known_error": "In our tests on 74 crystals, none a known magnet or with a U, 83 quadrupole couplings lay typically 10% from the measured ones, but small ones can be far off, and in four salts with nearly degenerate d orbitals Fe's Mössbauer splittings were mostly 1.6 to 3 times too large."}, "notes": ["The gradients are for atoms at rest. Vzz is the tensor's principal value of largest size. A coupling is the size of eQVzz/h, for the isotope's tabulated quadrupole moment Q (Stone, IAEA, INDC(NDS)-0833, 2021). A site's number counts its element's sites in the structure's order.", "The gradient at Ni is less sure than the known error says. In our repeats of gradients over 0.3 × 10²¹ V/m² that passed our other checks, our DFT code's and VASP's sizes differed by over a quarter at 17 of 48 sites of Ni and 12 of 44 of Ir, against 4% of all others.", "We haven't compared a gradient at Fr with measurement, so the known error doesn't cover it.", "The gradients are those of the magnetic state, whose order, uneven filling of the orbitals or slight distortion can give a site a gradient or an asymmetry that the structure's symmetry forbids. Where it makes a site's atoms differ, the largest is given. An NQR line leaves out the hyperfine field of that order, which would split it.", "The values leave out spin–orbit coupling.", "The remaining notes are on the crystal's structure and ground state.", "Nearly all the compounds of Fr from which the hull is built are copies of like elements' compounds, so a missing competing phase is likelier than usual.", "In our tests on five chlorides and bromides, the gap in r²SCAN with a U was up to 1.5 eV too narrow. We have tested no fluoride, whose gap may be several eV too narrow.", "r²SCAN+U can choose the wrong magnetic order, or give one to a crystal that really has none."], "caution": "The crystal's structure or ground state is in some doubt; see the notes after the results.", "structure": {"cell": {"a": 7.151, "b": 7.479, "c": 10.137}, "sites": [["Fr", "4e", 0, 0.25, 0.6287], ["Zn", "4c", 0.25, 0.25, 0.25], ["Ni", "4a", 0, 0, 0], ["F", "4e", 0, 0.25, 0.3252], ["F", "4e", 0, 0.25, 0.9358], ["F", "16j", 0.1821, 0.0505, 0.1207]], "relaxed_in": "r²SCAN+U (U = 2.4 eV on Ni)", "starting_structure": "a guess, made by putting other elements into another crystal's structure, with its cell estimated from like compounds, by learned potentials and a fit to DFT's volumes"}, "values": {"sites": {"Fr": {"Vzz_1e21_V_per_m2": -6.64, "asymmetry": 0.27}, "Zn": {"Vzz_1e21_V_per_m2": -4.56, "asymmetry": 0.17, "Vzz_axis": "towards a neighbouring F", "isotope": "67Zn", "quadrupole_coupling_size_MHz": 13.4, "highest_NQR_line_MHz": 4.01}, "Ni": {"Vzz_1e21_V_per_m2": -13.8, "asymmetry": 0.01, "isotope": "61Ni", "quadrupole_coupling_size_MHz": 54.0, "highest_NQR_line_MHz": 27.0}, "F1": {"Vzz_1e21_V_per_m2": 10.1, "asymmetry": 0.3}, "F2": {"Vzz_1e21_V_per_m2": 11.7, "asymmetry": 0.24}, "F3": {"Vzz_1e21_V_per_m2": 16.8, "asymmetry": 0.2}}}, "ground_state": {"method": "r²SCAN+U", "program": "our DFT code", "energy_above_hull_meV_per_atom": 1, "magnetic_order": "antiferromagnetic"}, "notes_on_the_results": {"notes": ["The remaining notes are on the crystal's structure and ground state.", "The electrons with a U may settle in several states, and this is the lowest that a search found in this cell."]}, "run_times": {"this_property": ["Our DFT code, r²SCAN+U single point with electric field gradients (36 atoms, 72 k-points, spin-polarised): 45 s on 16 vCPUs (Intel Xeon)."]}}